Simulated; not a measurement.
{"material": "amorphous Nb₀.₇Si₀.₃O₁.₇₁N₀.₄₃ on GaN", "family": "amorphous insulators on GaN and silicon carbide", "design": {"channel": "GaN", "host": "Nb", "guest": "Si", "share": 0.3, "nitrogen": 0.2}, "what": "one cell of amorphous Nb₀.₇Si₀.₃O₁.₇₁N₀.₄₃", "formula": "Nb24N14O59Si10", "method": "Quenched from the melt with the learned potential PET-MAD, which also gave the vibrations, and relaxed with its cell in r²SCAN (our DFT code). The gap with vibrations is from one snapshot, so its difference from the gap at rest is noisy. A gap is at Γ. It passes over one filled level for every 20 anions, and up to as many empty ones that are spread over fewer than ten atoms. The optical permittivity is from r²SCAN in VASP.", "check_against_measurements": {"summary": "Barriers for holes were compared with 18 photoemission values from three groups, mostly of simple oxides on GaN. A change of insulator within one group's values was 0.63 eV off, against 1.03 eV for predicting no change, but among the metal oxides alone it was hardly better than predicting no change. Barriers for electrons failed the same check (1.6 eV off, no better than no change), and oxynitrides, the interface's own dipole and the other properties are unchecked.", "properties": {"barrier for holes": {"bar": "missed, with an error in a change of 0.63 eV, where 0.5 was allowed and predicting no change gives 1.03", "least_change_taken_as_resolved": "0.65 eV"}}, "failed": {"barrier for electrons": "an error in a change of 1.63 eV, against a bar of 0.50 and 1.60 for predicting no change"}}, "known_limit": "Against 12 measured cases on GaN and SiC, ten of this method's conduction edges were within about 0.8 eV, as often high as low. MgO's was about 3 eV too low, and that of an oxide of Al and Ti 1.5 eV too high. So a change in the barrier for electrons between insulators was no better than predicting none.", "caveats": ["By our own rule, a cell is partly crystallised if its cations' strongest Bragg peak is over half a perfect crystal's. Glassy ones have 0.15 to 0.4 of it, and some lie between.", "The hybrid's gaps of these glasses can miss those of real films by about 2 eV either way. Silica's is 9.9 eV against a measured 8.9 (Afanas'ev and Stesmans, 2000), and MgO's barriers on GaN are 2.3 eV for holes and 0.1 for electrons, against a measured 1.2 and 2.8 (Supardan and colleagues, 2019)."], "quench_ps": 14.4, "partly_crystallised": false, "gap_ev": {"r2scan": 3.061, "hse06": 3.892, "dielectric_dependent_pbe0": 4.842, "dielectric_dependent_pbe0_with_vibrations": 4.774}, "cations": {"Nb": {"anions_around": 5.375, "median_bond_angstrom": 1.968}, "Si": {"anions_around": 4.0, "median_bond_angstrom": 1.637}}, "largest_force_left_ev_angstrom": 0.044, "structure_from_learned_potential": {"lattice_angstrom": [[12.107, 0.0, 0.0], [0.0, 12.107, 0.0], [0.0, 0.0, 12.107]], "sites_fractional": [["O", 0.4443, 0.6305, 0.704], ["O", 0.6711, 0.611, 0.7453], ["O", 0.1771, 0.9964, 0.2802], ["O", 0.0734, 0.5548, 0.4958], ["Nb", 0.5698, 0.6816, 0.5903], ["Nb", 0.6723, 0.6666, 0.1614], ["Nb", 0.3962, 0.5838, 0.0448], ["Nb", 0.5269, 0.4728, 0.242], ["Nb", 0.0602, 0.0435, 0.7935], ["Nb", 0.6124, 0.9461, 0.8871], ["N", 0.6181, 0.8077, 0.1903], ["O", 0.4235, 0.7576, 0.0662], ["O", 0.8203, 0.6342, 0.2091], ["O", 0.0812, 0.0878, 0.9399], ["O", 0.7812, 0.1953, 0.176], ["O", 0.5559, 0.5729, 0.0931], ["O", 0.9646, 0.2947, 0.5367], ["Nb", 0.4493, 0.2914, 0.9307], ["O", 0.4942, 0.8092, 0.6396], ["O", 0.6924, 0.7609, 0.5348], ["O", 0.1467, 0.1769, 0.1532], ["O", 0.8308, 0.1428, 0.3824], ["O", 0.531, 0.4387, 0.7955], ["Nb", 0.2245, 0.1163, 0.0142], ["O", 0.9067, 0.0396, 0.7868], ["N", 0.4348, 0.4244, 0.365], ["O", 0.2862, 0.5351, 0.4761], ["O", 0.4881, 0.6362, 0.4739], ["O", 0.3709, 0.117, 0.6709], ["N", 0.2701, 0.9923, 0.0772], ["O", 0.3793, 0.9067, 0.2436], ["O", 0.9948, 0.7074, 0.0728], ["Nb", 0.9002, 0.5763, 0.0858], ["Si", 0.8592, 0.068, 0.491], ["Si", 0.7928, 0.0362, 0.7113], ["O", 0.9614, 0.5346, 0.9195], ["O", 0.9922, 0.0626, 0.5122], ["N", 0.5753, 0.7905, 0.8594], ["O", 0.1057, 0.9021, 0.7456], ["Si", 0.8805, 0.176, 0.2637], ["O", 0.7172, 0.3181, 0.4897], ["Nb", 0.4387, 0.4758, 0.5122], ["O", 0.0977, 0.1427, 0.6886], ["O", 0.6136, 0.36, 0.1874], ["N", 0.1992, 0.7067, 0.6484], ["O", 0.6229, 0.5804, 0.2926], ["O", 0.5943, 0.297, 0.9845], ["Si", 0.1049, 0.1073, 0.2638], ["Nb", 0.1309, 0.666, 0.1423], ["N", 0.2164, 0.2799, 0.5636], ["O", 0.3512, 0.222, 0.0258], ["Nb", 0.734, 0.7227, 0.8721], ["Nb", 0.4336, 0.7741, 0.7841], ["N", 0.0283, 0.5119, 0.1541], ["O", 0.7242, 0.384, 0.7181], ["Nb", 0.9449, 0.5918, 0.5672], ["Si", 0.9915, 0.6262, 0.823], ["O", 0.2328, 0.6172, 0.044], ["Nb", 0.0674, 0.357, 0.1711], ["O", 0.4637, 0.3201, 0.5564], ["O", 0.3983, 0.6457, 0.8889], ["Si", 0.8026, 0.8387, 0.5546], ["Si", 0.2519, 0.9232, 0.198], ["O", 0.9747, 0.0824, 0.2376], ["N", 0.7452, 0.6574, 0.0065], ["O", 0.8768, 0.6976, 0.8083], ["Si", 0.6328, 0.4801, 0.7209], ["Nb", 0.3442, 0.2725, 0.6425], ["O", 0.1791, 0.615, 0.283], ["O", 0.3475, 0.3221, 0.8003], ["Nb", 0.2747, 0.4926, 0.3157], ["O", 0.8447, 0.4814, 0.5607], ["N", 0.0239, 0.5674, 0.6996], ["O", 0.5501, 0.9768, 0.0276], ["Nb", 0.7279, 0.3058, 0.0736], ["Nb", 0.4894, 0.8712, 0.1337], ["O", 0.0542, 0.3253, 0.0102], ["Nb", 0.8063, 0.3129, 0.5971], ["Nb", 0.0808, 0.2007, 0.5285], ["Nb", 0.9259, 0.3578, 0.9239], ["O", 0.4798, 0.1538, 0.8541], ["O", 0.7869, 0.9041, 0.6721], ["N", 0.3756, 0.5308, 0.1951], ["O", 0.8167, 0.94, 0.4679], ["Nb", 0.1855, 0.5609, 0.6248], ["O", 0.2862, 0.8187, 0.8182], ["N", 0.3919, 0.4494, 0.9647], ["Si", 0.3916, 0.0706, 0.7947], ["N", 0.8009, 0.13, 0.607], ["N", 0.8169, 0.4319, 0.0527], ["O", 0.4581, 0.9528, 0.8028], ["O", 0.6854, 0.0497, 0.7923], ["Nb", 0.3727, 0.5049, 0.8066], ["O", 0.0902, 0.714, 0.8498], ["O", 0.8993, 0.746, 0.5517], ["O", 0.5851, 0.5075, 0.5944], ["O", 0.8208, 0.2439, 0.9575], ["O", 0.3386, 0.4569, 0.644], ["O", 0.939, 0.3343, 0.7817], ["O", 0.2221, 0.5262, 0.786], ["Si", 0.1684, 0.7835, 0.7641], ["O", 0.119, 0.1793, 0.3753], ["O", 0.1867, 0.8091, 0.1756], ["O", 0.2741, 0.075, 0.8582], ["O", 0.7505, 0.8777, 0.9167], ["O", 0.9515, 0.2932, 0.2549], ["N", 0.1923, 0.3773, 0.2589]]}, "structure_after_r2scan": {"lattice_angstrom": [[11.955, 0.062, -0.002], [0.062, 11.807, -0.01], [-0.002, -0.01, 12.531]], "sites_fractional": [["O", 0.4458, 0.627, 0.7137], ["O", 0.669, 0.6065, 0.7455], ["O", 0.187, 0.998, 0.2819], ["O", 0.0736, 0.5525, 0.5006], ["Nb", 0.5683, 0.6787, 0.601], ["Nb", 0.6755, 0.6709, 0.153], ["Nb", 0.4033, 0.5837, 0.0436], ["Nb", 0.5314, 0.4734, 0.2395], ["Nb", 0.0614, 0.0509, 0.7943], ["Nb", 0.6073, 0.9564, 0.8786], ["N", 0.6293, 0.8197, 0.1804], ["O", 0.4317, 0.7609, 0.0634], ["O", 0.824, 0.6371, 0.1974], ["O", 0.0688, 0.1028, 0.9373], ["O", 0.7843, 0.1887, 0.1808], ["O", 0.5623, 0.5673, 0.0878], ["O", 0.9582, 0.2952, 0.5341], ["Nb", 0.4536, 0.2915, 0.9284], ["O", 0.4878, 0.8083, 0.6451], ["O", 0.6918, 0.7581, 0.5455], ["O", 0.1431, 0.1822, 0.1653], ["O", 0.8289, 0.1442, 0.3855], ["O", 0.5335, 0.4269, 0.7989], ["Nb", 0.2091, 0.1326, 0.0153], ["O", 0.9058, 0.0492, 0.7817], ["N", 0.4462, 0.4269, 0.3634], ["O", 0.2878, 0.5273, 0.4734], ["O", 0.4893, 0.6347, 0.4845], ["O", 0.3576, 0.1171, 0.6763], ["N", 0.2564, 0.0051, 0.0747], ["O", 0.3876, 0.9184, 0.2283], ["O", 0.0004, 0.7098, 0.063], ["Nb", 0.9055, 0.5776, 0.0786], ["Si", 0.8572, 0.0666, 0.4905], ["Si", 0.7925, 0.0409, 0.7077], ["O", 0.9658, 0.5261, 0.9193], ["O", 0.991, 0.06, 0.5128], ["N", 0.5733, 0.7933, 0.8567], ["O", 0.0975, 0.9029, 0.7469], ["Si", 0.881, 0.1744, 0.2703], ["O", 0.7005, 0.3202, 0.4841], ["Nb", 0.4408, 0.4696, 0.508], ["O", 0.0966, 0.1415, 0.6839], ["O", 0.6183, 0.3575, 0.1842], ["N", 0.197, 0.7026, 0.6513], ["O", 0.6234, 0.5911, 0.2822], ["O", 0.5984, 0.2879, 0.9861], ["Si", 0.1084, 0.1086, 0.2731], ["Nb", 0.1339, 0.6696, 0.1387], ["N", 0.2058, 0.2941, 0.5729], ["O", 0.3461, 0.2262, 0.0165], ["Nb", 0.7342, 0.7264, 0.8708], ["Nb", 0.4288, 0.7745, 0.7875], ["N", 0.0318, 0.5152, 0.1525], ["O", 0.7277, 0.3761, 0.7129], ["Nb", 0.9439, 0.5879, 0.5714], ["Si", 0.9904, 0.6142, 0.8197], ["O", 0.2348, 0.6155, 0.045], ["Nb", 0.07, 0.3562, 0.1794], ["O", 0.4543, 0.3112, 0.5524], ["O", 0.3947, 0.647, 0.893], ["Si", 0.8021, 0.8378, 0.5594], ["Si", 0.2565, 0.9315, 0.1906], ["O", 0.9775, 0.0775, 0.2499], ["N", 0.7469, 0.6604, 0.0013], ["O", 0.8736, 0.6869, 0.8045], ["Si", 0.6316, 0.473, 0.7229], ["Nb", 0.3376, 0.2762, 0.6462], ["O", 0.1812, 0.62, 0.2799], ["O", 0.347, 0.3237, 0.7997], ["Nb", 0.2787, 0.4996, 0.315], ["O", 0.8358, 0.483, 0.5549], ["N", 0.0216, 0.5526, 0.6998], ["O", 0.5516, 0.9874, 0.0172], ["Nb", 0.7336, 0.2977, 0.0751], ["Nb", 0.4983, 0.8809, 0.1236], ["O", 0.0743, 0.3202, 0.0226], ["Nb", 0.7952, 0.3122, 0.5843], ["Nb", 0.0786, 0.2013, 0.5302], ["Nb", 0.942, 0.3445, 0.9359], ["O", 0.4753, 0.149, 0.8524], ["O", 0.7898, 0.9054, 0.6724], ["N", 0.3797, 0.5281, 0.1911], ["O", 0.8124, 0.9367, 0.4705], ["Nb", 0.1853, 0.5541, 0.6251], ["O", 0.2787, 0.8189, 0.8197], ["N", 0.3952, 0.4484, 0.963], ["Si", 0.3776, 0.0722, 0.797], ["N", 0.7964, 0.1306, 0.6015], ["N", 0.8237, 0.4258, 0.0564], ["O", 0.448, 0.9521, 0.803], ["O", 0.6816, 0.0573, 0.7831], ["Nb", 0.3711, 0.5041, 0.807], ["O", 0.0864, 0.7072, 0.8443], ["O", 0.9043, 0.7466, 0.5581], ["O", 0.5801, 0.4989, 0.6019], ["O", 0.8327, 0.2311, 0.9686], ["O", 0.3423, 0.4618, 0.6449], ["O", 0.9614, 0.3182, 0.8017], ["O", 0.2207, 0.522, 0.7865], ["Si", 0.1626, 0.7815, 0.7632], ["O", 0.1221, 0.1801, 0.3826], ["O", 0.1945, 0.813, 0.17], ["O", 0.2586, 0.0796, 0.8581], ["O", 0.7487, 0.8854, 0.9077], ["O", 0.9515, 0.2947, 0.2621], ["N", 0.192, 0.3814, 0.2679]]}, "run_times": ["r²SCAN and HSE06 on the channel's crystal in our DFT code (4 atoms): 11 s on 16 vCPUs (Intel Xeon).", "melt, quench and vibrations of the glass with PET-MAD, 6 runs (107 atoms): 812 to 2,310 s each on 4 vCPUs (AMD EPYC, Intel Xeon).", "r²SCAN relaxation of the glass in our DFT code, 6 runs (107 atoms): 231 to 570 s each on 16 vCPUs (AMD EPYC, Intel Xeon).", "levels of the glass in our DFT code, once with HSE06 and twice with dielectric-dependent PBE0, 6 runs (107 atoms): 359 to 944 s each on 16 vCPUs (AMD EPYC, Intel Xeon).", "melt and quench of the insulator on the channel with PET-MAD, 10 runs (289 atoms): 555 to 2,943 s each on 16 vCPUs (AMD EPYC, Intel Xeon).", "r²SCAN relaxation of the stack in our DFT code, 10 runs (379 atoms): 423 to 1,309 s each on 16 vCPUs (AMD EPYC, Intel Xeon)."]}